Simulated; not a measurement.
{"formula": "Zr3Se", "space_group": "Pnma", "property": "optical response and colour of a metal", "method": {"name": "r²SCAN", "program": "dft", "known_error": "In our tests on 21 metals, its reflectance near 633 nm missed the measured one by 4 percentage points in the median, but by 19 to 28 in copper, TiN and AuAl₂, and in an earlier test by 38 in VN."}, "notes": ["The spectrum is that of independent particles, without local fields or spin–orbit coupling. The free electrons' damping isn't calculated, but taken as 0.1 eV. The transitions between bands are smeared by 0.1 eV, and their lifetimes, which would smooth peaks and dips, are left out.", "A reflectance is a flat surface's at normal incidence, and the colour is that of its mirror reflection in daylight. They and ε are means over polarisations. The film is free-standing and has that mean ε, and the sunlight is AM1.5G. The sphere is far smaller than the wavelength, and a value for a range is a mean over photon energy.", "The lowest plasmon is taken as the first energy at which ε₁ rises through zero with an ε₂ under 2, or under 5 if that zero is sharp. The strongest peak of energy loss can lie far higher. Over 8 eV ε₁ often grazes zero, so the plasmon can be many eV wide, and another zero could have counted. Its energy hasn't been tested against measurement."], "values": {"unscreened_plasma_energy_of_free_electrons_eV": 2.4, "least_unscreened_plasma_energy_over_polarisations_eV": 2.3, "polarisation_of_plasmon_and_onset": "along c", "lowest_plasmon_eV": 18.59, "interband_onset_eV": null, "reflectance_percent": {"450 nm": 55, "550 nm": 54, "633 nm": 56, "650 nm": 55}, "permittivity_at_633_nm": {"ε1": 3.2, "ε2": 25}, "interband_ε2": {"0.5 eV": 52, "0.75 eV": 45, "1 eV": 38, "1.25 eV": 32, "1.5 eV": 29, "2 eV": 25, "3 eV": 16, "5 eV": 7.5}, "colour_CIELAB": {"L*": 79, "a*": 1, "b*": 0, "C*": 1}, "sunlight_absorbed_by_an_opaque_piece_percent": 43, "daylight_through_a_10_nm_film_percent": 19, "width_of_hyperbolic_range_eV": 0.0, "absorption_of_a_small_sphere_in_water_um2_per_um3": {"400 to 700 nm": 13, "700 to 1350 nm": 4.2}, "mean_interband_ε2_from_800_to_2500_nm": 38}, "structure": {"cell": {"a": 6.708, "b": 8.734, "c": 5.679}, "sites": [["Zr", "4c", 0.0233, 0.25, 0.1267], ["Zr", "8d", 0.1995, 0.0402, 0.6282], ["Se", "4c", 0.3956, 0.25, 0.9047]], "relaxed_in": "r²SCAN", "starting_structure": "a calculated one from the Alexandria database"}, "ground_state": {"method": "r²SCAN", "program": "dft", "energy_above_hull_meV_per_atom": 9, "magnetic_order": "none"}, "notes_on_the_results": {"notes": ["The free electrons' plasma energy is 2.40 eV (2.3 along a, 2.3 along b and 2.6 along c). The plasmon is given for light polarised along c, where the crystal conducts best. That polarisation's ε₁ first rises through zero at 0.37 eV, but with an ε₂ of 58 that is too damped to count as a plasmon. The lowest zero that is sharp, or has little loss, is the plasmon at 18.59 eV.", "For light polarised along c, the ε₂ of the transitions between bands is already over 1 at 0.3 eV, the lowest energy that is looked at, so no onset is given. A clear window, in which it stays under 1 just above the plasmon, is looked for only where the plasmon lies under 5 eV.", "At 633 nm, depending on the polarisation, it reflects 56% along a, 53% along b and 57% along c, a contrast of 5 points by the unrounded values.", "The absorption of a small sphere of it in water has no strong, clear peak between 0.5 and 5 eV, but rises to 66 μm² per μm³ by 5 eV. The sphere's plasmon needs ε₁ near −3.5 and a small ε₂.", "From 6.72 eV to 7.55 eV, ε₁ is negative for one polarisation and positive for another, and that is the widest of several such stretches. But to count as hyperbolic it has to be larger in size than ε₂ in both, and no such range is 0.05 eV wide. Within that stretch it comes nearest at 6.98 eV, where ε is −0.69 + 5.5i along a, 0.81 + 5.5i along b and −1.1 + 7.3i along c."]}, "run_times": {"this_property": ["r²SCAN single point with independent-particle optics (16 atoms, 180 k-points, 90-point k-mesh for the optics, 261 bands, k·p interpolation between the k-points): 2.8 min on 4 vCPUs (AMD EPYC)."]}}